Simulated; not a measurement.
{"series": "Bi in the voids of amorphous equal alloys of Ru", "what_changes": "the other metal", "about": "These values are gathered from the members' own records, and the series may have further members that aren't given here. A pair of members is compared in the methods that have both. The methods disagree on it if two put it in opposite orders, each by more than any stated margin, and it's otherwise too close to tell if one is within that margin. Signs are counted likewise. A percentage is null where the mean size is within the margin. Agreement between methods doesn't show that they're right.", "quantities": [{"quantity": "the mean solution energy of an extra atom that was put into a void, against its element, in eV", "methods_and_checks": ["Plane-wave PAW DFT, on paths that a learned potential proposed, in cells of 100 to 120 atoms that learned potentials quenched. The other methods are single points on them, and PBEsol's and RPBE's are scaled to their own volumes. This missed its check. In 16 scored cases in glasses of metals alone, the main method's mean barrier was on average 48% from the measured activation energy of diffusion (Hahn et al., 1987; Dörner and Mehrer, 1991; Sharma et al., 1994; Faupel et al., 2003; Rigoni et al., 2024), and too low in all, where our mark was 20%. So these single hops' barriers and rates shouldn't be taken for those of long-range diffusion. Changes between guests in one glass were off by a mean of 0.18 eV, or 65% of their measured size, and 8 of the 8 over 0.3 eV had the right sign. Ag's mean barrier in CuZr was 32% over a doubtful measurement that we had set aside beforehand. No solution energy was checked. Sites differ, so in nitrides and carbides a case's mean solution energy has a standard error of about 0.24 eV (34% of its typical size), and its mean barrier one of 0.23 eV (18%). In other hosts those are 0.16 eV (26%) and 0.18 eV (16%)."], "members": [{"member": "amorphous Ru₅₀Ti₅₀", "note": "5 of 6 places gave a value. In 3 of 6 places it took a host atom's site. Its record has doubts on 1 of 6 places.", "r²SCAN": 1.27, "PBEsol": 0.93, "RPBE": 1.24}, {"member": "amorphous Ru₅₀Zr₅₀", "note": "In 3 of 6 places it took a host atom's site.", "r²SCAN": 0.55, "PBEsol": 0.38, "RPBE": 0.64}, {"member": "amorphous Ru₅₀Ta₅₀", "note": "In 2 of 6 places it took a host atom's site. Its record has doubts on 1 of 6 places.", "r²SCAN": 2.4, "PBEsol": 2.25, "RPBE": 2.37}], "agreement": {"margin": 0.05, "all methods": {"on_each_member's_sign": {"agree": 3, "disagree": 0}, "on_each_pair's_order": {"agree": 3, "disagree": 0}}, "PBEsol against r²SCAN": {"on_each_member's_sign": {"agree": 3, "disagree": 0}, "on_each_pair's_order": {"agree": 3, "disagree": 0}, "mean_difference": -0.22, "mean_absolute_difference_as_percent_of_the_mean_size": 15.6, "mean_absolute_difference_in_changes_between_members_as_percent_of_their_mean_size": 10.3}, "RPBE against r²SCAN": {"on_each_member's_sign": {"agree": 3, "disagree": 0}, "on_each_pair's_order": {"agree": 3, "disagree": 0}, "mean_difference": 0.01, "mean_absolute_difference_as_percent_of_the_mean_size": 3.6, "mean_absolute_difference_in_changes_between_members_as_percent_of_their_mean_size": 6.5}}}, {"quantity": "the mean barrier of the lowest single hop that was found from where it came to rest, in eV", "methods_and_checks": ["Plane-wave PAW DFT, on paths that a learned potential proposed, in cells of 100 to 120 atoms that learned potentials quenched. The other methods are single points on them, and PBEsol's and RPBE's are scaled to their own volumes. This missed its check. In 16 scored cases in glasses of metals alone, the main method's mean barrier was on average 48% from the measured activation energy of diffusion (Hahn et al., 1987; Dörner and Mehrer, 1991; Sharma et al., 1994; Faupel et al., 2003; Rigoni et al., 2024), and too low in all, where our mark was 20%. So these single hops' barriers and rates shouldn't be taken for those of long-range diffusion. Changes between guests in one glass were off by a mean of 0.18 eV, or 65% of their measured size, and 8 of the 8 over 0.3 eV had the right sign. Ag's mean barrier in CuZr was 32% over a doubtful measurement that we had set aside beforehand. No solution energy was checked. Sites differ, so in nitrides and carbides a case's mean solution energy has a standard error of about 0.24 eV (34% of its typical size), and its mean barrier one of 0.23 eV (18%). In other hosts those are 0.16 eV (26%) and 0.18 eV (16%)."], "members": [{"member": "amorphous Ru₅₀Ti₅₀", "note": "5 of 6 places gave a value. In 3 of 6 places it took a host atom's site. Its record has doubts on 1 of 6 places.", "r²SCAN": 0.91, "PBEsol": 0.97, "RPBE": 0.86}, {"member": "amorphous Ru₅₀Zr₅₀", "note": "In 3 of 6 places it took a host atom's site.", "r²SCAN": 1.24, "PBEsol": 1.37, "RPBE": 1.21}, {"member": "amorphous Ru₅₀Ta₅₀", "note": "In 2 of 6 places it took a host atom's site. Its record has doubts on 1 of 6 places.", "r²SCAN": 1.04, "PBEsol": 1.0, "RPBE": 0.96}], "agreement": {"margin": 0.05, "all methods": {"on_each_member's_sign": {"agree": 3, "disagree": 0}, "on_each_pair's_order": {"agree": 2, "disagree": 0, "too_close_to_tell": 1}}, "PBEsol against r²SCAN": {"on_each_member's_sign": {"agree": 3, "disagree": 0}, "on_each_pair's_order": {"agree": 2, "disagree": 0, "too_close_to_tell": 1}, "mean_difference": 0.05, "mean_absolute_difference_as_percent_of_the_mean_size": 7.2, "mean_absolute_difference_in_changes_between_members_as_percent_of_their_mean_size": 51.5}, "RPBE against r²SCAN": {"on_each_member's_sign": {"agree": 3, "disagree": 0}, "on_each_pair's_order": {"agree": 3, "disagree": 0}, "mean_difference": -0.0533, "mean_absolute_difference_as_percent_of_the_mean_size": 5.0, "mean_absolute_difference_in_changes_between_members_as_percent_of_their_mean_size": 15.2}}}, {"quantity": "the mean energy at that hop's top, against the guest's element, in eV", "methods_and_checks": ["Plane-wave PAW DFT, on paths that a learned potential proposed, in cells of 100 to 120 atoms that learned potentials quenched. The other methods are single points on them, and PBEsol's and RPBE's are scaled to their own volumes. This missed its check. In 16 scored cases in glasses of metals alone, the main method's mean barrier was on average 48% from the measured activation energy of diffusion (Hahn et al., 1987; Dörner and Mehrer, 1991; Sharma et al., 1994; Faupel et al., 2003; Rigoni et al., 2024), and too low in all, where our mark was 20%. So these single hops' barriers and rates shouldn't be taken for those of long-range diffusion. Changes between guests in one glass were off by a mean of 0.18 eV, or 65% of their measured size, and 8 of the 8 over 0.3 eV had the right sign. Ag's mean barrier in CuZr was 32% over a doubtful measurement that we had set aside beforehand. No solution energy was checked. Sites differ, so in nitrides and carbides a case's mean solution energy has a standard error of about 0.24 eV (34% of its typical size), and its mean barrier one of 0.23 eV (18%). In other hosts those are 0.16 eV (26%) and 0.18 eV (16%)."], "members": [{"member": "amorphous Ru₅₀Ti₅₀", "note": "5 of 6 places gave a value. In 3 of 6 places it took a host atom's site. Its record has doubts on 1 of 6 places.", "r²SCAN": 2.18, "PBEsol": 1.9, "RPBE": 2.1}, {"member": "amorphous Ru₅₀Zr₅₀", "note": "In 3 of 6 places it took a host atom's site.", "r²SCAN": 1.8, "PBEsol": 1.75, "RPBE": 1.85}, {"member": "amorphous Ru₅₀Ta₅₀", "note": "In 2 of 6 places it took a host atom's site. Its record has doubts on 1 of 6 places.", "r²SCAN": 3.43, "PBEsol": 3.25, "RPBE": 3.34}], "agreement": {"margin": 0.05, "all methods": {"on_each_member's_sign": {"agree": 3, "disagree": 0}, "on_each_pair's_order": {"agree": 3, "disagree": 0}}, "PBEsol against r²SCAN": {"on_each_member's_sign": {"agree": 3, "disagree": 0}, "on_each_pair's_order": {"agree": 3, "disagree": 0}, "mean_difference": -0.17, "mean_absolute_difference_as_percent_of_the_mean_size": 6.9, "mean_absolute_difference_in_changes_between_members_as_percent_of_their_mean_size": 14.1}, "RPBE against r²SCAN": {"on_each_member's_sign": {"agree": 3, "disagree": 0}, "on_each_pair's_order": {"agree": 3, "disagree": 0}, "mean_difference": -0.04, "mean_absolute_difference_as_percent_of_the_mean_size": 3.0, "mean_absolute_difference_in_changes_between_members_as_percent_of_their_mean_size": 8.6}}}]}